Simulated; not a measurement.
{"formula": "SrFe2As2", "space_group": "I4/mmm", "property": "relaxed structure and ground state", "method": {"name": "vdW-DF3-opt2", "program": "VASP 6.6.1", "in_general": "The crystal is relaxed with density functional theory in VASP, a plane-wave PAW code, using vdW-DF3-opt2, a nonlocal van der Waals functional, with spin. DFT starts from a learned potential's guess (PET-MAD or PET-OMat) where that lies near the starting structure, and from the starting structure too where the guess goes far. A few collinear magnetic orders are tried wherever a moment survives, and the relaxation keeps the starting symmetry unless such an order lowers it. All this is at 0 K, for perfectly ordered crystals, without zero-point energy, spin–orbit coupling or a Hubbard U. VASP gives the energies, forces and stresses, and our own optimiser moves the atoms and the cell, with the stress corrected for the finite cutoff.", "caveats": ["This functional's exchange is a GGA's, which makes a magnetic insulator's gap far too narrow, or closes it. In our test rev-vdW-DF2 gave NiCl₂ 1.0 eV, where HSE06 gave 4.2."]}, "notes": ["This functional's exchange is a GGA's, which makes a magnetic insulator's gap far too narrow, or closes it. In our test rev-vdW-DF2 gave NiCl₂ 1.0 eV, where HSE06 gave 4.2."], "values": {"volume_Å3_per_atom": 18.24, "density_g_per_cm3": 6.36, "formation_energy_eV_per_atom": -0.594, "band_gap_eV": 0.0, "magnetic_order": "antiferromagnetic", "net_spin_moment_μB_per_formula_unit": 0.0, "largest_atomic_spin_moment_μB": 1.55}, "structure": {"cell": {"a": 3.896, "c": 12.017}, "sites": [["Sr", "2a", 0, 0, 0], ["Fe", "4d", 0, 0.5, 0.25], ["As", "4e", 0, 0, 0.3579]], "relaxed_in": "vdW-DF3-opt2", "starting_structure": "a measured one from the Crystallography Open Database", "before_relaxation": {"space_group": "I4/mmm", "cell": {"a": 3.924, "c": 12.364}, "sites": [["Sr", "2a", 0, 0, 0], ["Fe", "4d", 0, 0.5, 0.25], ["As", "4e", 0, 0, 0.36]]}}, "measured": ["Measured at 297 K: a = 3.924 Å and c = 12.364 Å (Journal of Physics: Condensed Matter 20, 452201_1, 2008; COD 9016374). The relaxed volume is 4.2% smaller. In the measured cell, the relaxed fractional coordinates put every atom within 0.03 Å of its measured place."], "notes_on_the_results": {"notes": ["Relaxed SrFe₂As₂: space group I4/mmm, 5 atoms in the primitive cell, 18.24 Å³ per atom, 6.36 g/cm³", "Neighbours: Sr has 8 As at 3.24 Å [SrAs₈ cube]. Fe has 4 As at 2.34 Å and 4 Fe at 2.75 Å [FeAs₄ tetrahedron]. As has 4 Fe at 2.34 Å and 4 Sr at 3.24 Å. The shortest Sr–Fe distance is 3.58 Å and Sr–Sr 3.90 Å.", "Formation energy: −0.594 eV per atom, from fcc Sr (space group Fm-3m), ferromagnetic bcc Fe (space group Im-3m) and grey As (space group R-3m).", "Magnetism: antiferromagnetic, with no net moment. Spins are opposed in half of the Fe–Fe pairs at 2.75 Å and in all at 3.90 Å. The moments within atomic spheres, whose radii are about 0.4 of each atom's shortest bond and so grow with it, are Fe ±1.55 μB.", "This is the lowest state found from 22 collinear starts. On one structure close to the final one, rougher runs with fewer k-points give the states these energies in meV per Fe, by the share of Fe–Fe pairs that are opposed: this order (half at 2.75 Å and all at 6.01 Å), −64; half at 2.75 Å and none at 6.01 Å, −55; all at 2.75 Å and all at 6.01 Å (1.1 μB on Fe), −10.1; all at 2.75 Å and none at 6.01 Å (1.0 μB on Fe), −5.7; parallel (0.1 μB on Fe), 0. With each relaxed and with the full k-points, this state lies 25 meV per Fe below the state without moments. The list leaves out further states, from −1.8 up.", "This order strains the crystal by up to 1.0%, which is averaged out in the structure above.", "Band gap (vdW-DF3-opt2): none, as the valence and conduction bands overlap, by at least 0.19 eV. The density of states at the Fermi level, averaged over about 0.1 eV, is 0.18 per eV per atom."]}, "run_times": {"this_calculation": ["VASP, vdW-DF3-opt2 single point, 30 runs: from 28 s (5 atoms, 256 k-points, light settings) to 6.8 min (10 atoms, 300 k-points, spin-polarised) on 16 vCPUs, summing to 66 min.", "VASP, vdW-DF3-opt2 single point (20 atoms, 108 k-points, spin-polarised, light settings): 9.3 min on 32 vCPUs (AMD EPYC).", "The learned potential PET-OMat, finite-difference Hessian to precondition DFT's relaxation, 7 runs: from 6 s to 12 s (both of those: 10 atoms) on 4 vCPUs (AMD EPYC), summing to 66 s.", "VASP, vdW-DF3-opt2 relaxation, 7 runs: from 2.3 min (5 atoms, 243 k-points, 4 steps) to 24 min (10 atoms, 128 k-points, spin-polarised, 6 steps) on 16 vCPUs, summing to 86 min.", "VASP, vdW-DF3-opt2 single point with band energies (10 atoms, 256 k-points, bands at 531 k-points, spin-polarised): 46 min on 16 vCPUs (AMD EPYC).", "Together these used 58 vCPU-hours."]}}